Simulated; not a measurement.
{"formula": "AlNbBr8", "space_group": "Cmcm", "property": "effective masses", "method": {"name": "r²SCAN+rVV10 without spin–orbit coupling or phonons, as the bare bands' conductivity masses, averaged over each edge's carriers at 300 K", "program": "The DFT code and BoltzTraP2 26.3.1", "known_error": "We have no test on crystals of molecules or on bands as narrow as its electrons', whose masses depend strongly on the functional, and whose real carriers often hop as small polarons."}, "notes": ["A carrier's mass is the harmonic mean over directions.", "The distance to the next band is the least at one k-point, among the states within 0.1 eV of the edge.", "Coordinates of k are in the reciprocal axes of the conventional cell."], "caution": "The crystal's structure or ground state is in some doubt; see the notes after the results.", "structure": {"cell": {"a": 8.193, "b": 17.986, "c": 8.574}, "sites": [["Al", "4c", 0, 0.1859, 0.25], ["Nb", "4c", 0, 0.3922, 0.25], ["Br", "8f", 0, 0.1166, 0.0294], ["Br", "8f", 0, 0.3695, 0.5336], ["Br", "8g", 0.2203, 0.2709, 0.25], ["Br", "8g", 0.226, 0.4765, 0.25]], "relaxed_in": "r²SCAN+rVV10", "starting_structure": "a calculated one from the Materials Project"}, "values": {"electron_mass_mₑ": 5.3, "electron_masses_by_direction_mₑ": {"along c": 3.8, "along a": 5.3, "along b": 8.3}, "electron_density_of_states_mass_mₑ": 6.4, "effective_density_of_conduction_states_at_300_K_per_cm3": 4e+20, "conduction_bottom_at": "near k = (0, 0, 0.36)", "distance_to_the_next_conduction_band_eV": 0.0, "hole_mass_mₑ": 2.4, "hole_masses_by_direction_mₑ": {"along c": 1.6, "along a": 2.5, "along b": 4.4}, "hole_density_of_states_mass_mₑ": 2.3, "effective_density_of_valence_states_at_300_K_per_cm3": 8.8e+19, "valence_top_at": "Γ", "distance_to_the_next_valence_band_eV": 0.07}, "ground_state": {"method": "r²SCAN+rVV10", "program": "dft", "energy_above_hull_meV_per_atom": 2, "magnetic_order": "none"}, "notes_on_the_results": {"notes": ["The remaining notes are on the crystal's structure and ground state.", "In our tests on crystals of molecules, so narrow a gap in r²SCAN+rVV10 was typically 25 to 40% narrower than HSE06's."]}, "run_times": {"this_property": ["r²SCAN+rVV10 single point with band energies, 5 runs (20 atoms, 3×3×3 k-mesh): from 10 s (bands at 24 k-points) to 34 s (bands at 320 k-points) on 16 vCPUs (AMD EPYC), summing to 1.9 min.", "r²SCAN+rVV10 single point with band energies (20 atoms, 3×3×3 k-mesh, bands at 1 k-point): 12 s on 4 vCPUs (AMD EPYC).", "BoltzTraP2, band interpolation and Boltzmann transport (20 atoms, 13 bands, 249 irreducible k-points): 4 s on 4 vCPUs (Intel Xeon).", "Together these used 31 vCPU-minutes."]}}